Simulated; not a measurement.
{"material": "amorphous SiO₂/largely crystalline HfO₂ with an oxide layer of Ba, at 10.9×10¹⁴ cations/cm²", "family": "thinner and thicker dipole layers between amorphous silica and largely crystalline hafnia", "design": {"dopant": "Ba", "codopant": null, "share": 50, "cations": 12}, "added_cations_1e14_per_cm2": {"Ba": 10.88}, "method": "Learned potentials made this structure. NEP89 quenched the two films, and PET-MAD relaxed them, and then, with every mass set to 25 u, melted the middle of the stack at 5000 K, held it at 3200 K for 4.5 ps, cooled it to 1400 K in 9 ps and then to 100 K, and relaxed it. r²SCAN at 500 eV (PAW, Γ point, dipole correction) then relaxed it for up to 12 steps, towards 0.12 eV/Å. Atoms tagged 0 stayed where the potentials put them, and those tagged 2 moved as one body. The undoped stacks' and crystalline oxides' values were calculated beforehand in the DFT code, with the same PAW files. A threshold shift is the vacuum step of a blank, which is the same stack with a layer of HfO₂, less this stack's. The blank's layer has as many cations as this one. What HSE06 adds to the blank is taken from a blank with eight. No cell was tested for whether bonds still join the silica to the hafnia.", "check_against_measurements": "At this dose the method failed its check. With La, Al and Y, mean shifts from the blank were 0.37 V off, where predicting no shift gives 0.29, though the three came out in the measured order. From the stack with no layer, which wasn't the check's zero, they were 0.20 V off. The measured values were interpolated or scaled from other doses, and the other elements and quantities are unchecked at this one. No measured shift was compared for Ba.", "limits": "There is no silicon channel, gate metal or fixed charge, and the layer was put at the interface by hand. The potentials have no explicit long-range electrostatics. PET-MAD's energies favour large dipoles more than r²SCAN's do, so it probably exaggerates differences between layers. The slab's free faces can set its gap. The melt's height is fixed by an assumed volume for each oxide, which the added thickness mostly repeats.", "note": "This is one small glass. Its step scatters from glass to glass by 0.6 to 1.2 V, depending on the layer, so only the mean of many is a prediction. A state's shares are as the DFT code divides it among the atoms, and another division would give other shares.", "zero_of_the_shifts": "The blank only adds HfO₂ to HfO₂, which should shift nothing, yet its vacuum step lies 0.41 ± 0.05 V from that of the stack with no layer, for an unknown cause. So the zero of these shifts is unsure by about that much, and those from the blank were mostly more negative than the measured ones.", "threshold_shift_of_all_cells_V": {"mean": -1.905, "standard_error": 0.092, "cells": 128, "mean_from_the_stack_with_no_layer": -1.495}, "r2SCAN": {"vacuum_step_hafnia_less_silica_eV": 0.089, "slab_gap_eV": 3.157, "highest_filled_state_shares": {"Si": 0.0, "O": 0.88, "Hf": 0.0, "Ba": 0.11}, "lowest_empty_state_shares": {"Si": 0.12, "O": 0.58, "Hf": 0.01, "Ba": 0.29}, "threshold_shift_V": -2.06, "largest_force_left_eV_per_angstrom": 0.105, "dopants": {"Ba": {"effective_coordination_number": 5.24, "oxygen_bond_angstrom": 2.662, "share_of_its_oxygens_on_Si": 0.57, "share_of_its_oxygens_on_Hf": 0.41}}, "Si_O_Si_bridges": 43, "oxygens_on_one_Si": 11, "O_O_bonds": 0}, "structure_from_the_learned_potentials": {"cell_angstrom": [10.5, 10.5, 31.0], "elements": "Si O Si O O Si Si O Si O O O O Si O Si O O O O Si O Si O O Si Si Si O O O O Si O O Si O O O Si O O O Si O Si O O O O O O O Si Si O O O O O O O Si Si Si O Si O O Si O O O Hf O O O Hf Hf O Hf O O O O O O O O O O Hf O O O Hf O O O Hf O O O O O Hf O O O Hf O Hf O Hf Hf O Hf O O O O O Hf Hf O Hf Hf O O O Hf O Hf Hf O O Hf O O O Hf O Hf Hf O Ba Ba Ba Ba Ba O Ba O Ba O O O O Ba O Ba O O Ba Ba Ba O O", "tags": "000011000110111111111010000111101010110101001101010011001110000000001100122111212212122122211111112122112221221221221211122211112212211221222111111111111111111111111111", "positions_angstrom": [[4.75, 7.036, 8.552], [2.42, 5.132, 5.806], [0.911, 1.338, 6.071], [9.968, 1.146, 5.302], [7.849, 0.184, 11.96], [7.324, 5.571, 9.204], [4.015, 5.354, 6.183], [6.361, 6.863, 8.762], [9.177, 10.267, 5.735], [1.973, 8.943, 9.395], [10.286, 8.419, 9.745], [8.077, 5.046, 7.904], [8.031, 3.06, 14.815], [3.745, 0.967, 10.794], [6.466, 4.383, 9.884], [0.823, 9.894, 10.276], [2.644, 4.802, 10.383], [0.102, 9.875, 11.822], [4.431, 1.006, 9.283], [3.623, 2.211, 11.762], [1.395, 4.672, 9.302], [4.184, 5.686, 7.792], [3.571, 5.897, 11.17], [8.884, 2.545, 8.016], [4.571, 6.675, 5.395], [6.017, 2.934, 6.158], [1.333, 4.062, 6.399], [6.608, 1.032, 11.342], [1.977, 5.308, 15.623], [7.253, 4.925, 12.38], [2.92, 6.754, 12.336], [9.097, 10.41, 7.375], [9.444, 2.335, 14.697], [2.568, 8.235, 5.414], [2.197, 0.383, 10.761], [8.727, 3.839, 7.043], [1.184, 6.236, 8.872], [6.982, 1.02, 9.72], [7.56, 3.459, 5.954], [8.09, 6.307, 11.983], [10.188, 4.301, 6.406], [5.187, 0.198, 11.548], [1.618, 2.688, 5.565], [0.97, 7.788, 8.767], [0.198, 3.966, 10.021], [9.356, 10.471, 12.771], [4.386, 8.223, 7.491], [9.656, 1.521, 13.191], [6.209, 0.022, 7.41], [10.114, 0.515, 9.698], [0.701, 8.116, 7.233], [10.209, 9.089, 5.214], [9.426, 6.233, 12.819], [1.388, 3.716, 15.745], [6.171, 10.5, 5.78], [0.667, 1.459, 7.67], [8.322, 6.2, 10.307], [4.76, 4.906, 11.801], [4.178, 6.991, 10.056], [5.818, 1.536, 5.319], [7.659, 10.104, 5.204], [1.819, 3.884, 7.921], [4.148, 8.184, 5.869], [5.887, 1.155, 8.52], [1.2, 8.951, 5.928], [4.926, 4.071, 5.766], [9.696, 1.158, 8.261], [5.078, 9.391, 5.279], [7.135, 7.584, 12.165], [6.159, 4.17, 11.468], [1.77, 10.483, 5.94], [5.759, 2.565, 7.729], [1.57, 7.719, 22.094], [4.354, 2.471, 25.371], [0.354, 9.474, 23.783], [6.589, 5.521, 19.987], [3.967, 2.49, 20.178], [5.513, 9.612, 21.624], [7.02, 7.72, 24.268], [0.527, 3.696, 17.099], [4.357, 5.969, 25.37], [3.211, 0.721, 25.793], [6.469, 9.907, 19.909], [5.653, 7.719, 25.741], [5.409, 10.432, 15.272], [0.356, 5.973, 23.783], [5.605, 9.473, 23.784], [1.382, 5.929, 20.094], [0.401, 4.22, 25.738], [8.13, 2.47, 23.979], [8.133, 5.971, 23.978], [3.663, 5.76, 16.726], [6.355, 7.74, 22.016], [1.3, 9.496, 20.028], [4.287, 4.202, 21.887], [2.839, 4.29, 20.419], [6.808, 4.152, 22.167], [1.488, 0.72, 22.134], [8.461, 4.221, 25.791], [0.037, 5.963, 21.604], [5.602, 2.472, 23.784], [3.212, 7.722, 25.792], [3.073, 0.614, 18.452], [9.302, 5.605, 19.908], [0.351, 2.47, 23.78], [9.606, 2.47, 25.367], [3.21, 4.221, 25.795], [3.884, 9.187, 20.465], [5.652, 4.22, 25.74], [9.609, 9.47, 25.371], [6.812, 0.762, 22.117], [9.605, 5.97, 25.368], [0.404, 0.722, 25.74], [8.064, 4.157, 20.511], [1.769, 4.221, 24.267], [2.882, 9.472, 23.98], [2.823, 0.703, 20.413], [5.605, 5.97, 23.783], [6.688, 2.506, 20.021], [9.467, 4.189, 22.004], [1.493, 4.235, 22.098], [8.463, 0.723, 25.795], [4.356, 9.471, 25.369], [7.019, 0.721, 24.269], [3.873, 6.355, 20.693], [0.206, 9.396, 21.708], [5.534, 5.859, 21.634], [1.511, 2.485, 20.177], [2.88, 2.472, 23.982], [2.883, 5.97, 23.981], [5.381, 2.463, 21.665], [5.652, 0.722, 25.742], [1.769, 0.72, 24.266], [2.533, 7.708, 20.072], [4.633, 7.26, 15.838], [8.131, 9.471, 23.987], [1.771, 7.721, 24.266], [4.268, 0.743, 21.898], [8.462, 7.718, 25.794], [0.403, 7.722, 25.739], [7.018, 4.221, 24.266], [9.5, 0.535, 21.512], [7.98, 0.846, 20.181], [0.14, 2.458, 21.633], [8.484, 7.196, 16.866], [7.877, 8.856, 9.827], [0.461, 1.29, 17.955], [7.891, 7.72, 19.35], [8.041, 9.796, 16.122], [0.192, 6.068, 17.738], [6.38, 2.57, 11.822], [4.512, 9.303, 17.471], [2.605, 2.683, 15.595], [0.741, 7.496, 13.591], [9.223, 9.389, 13.906], [8.719, 10.48, 18.607], [9.545, 7.8, 21.45], [2.783, 7.377, 18.089], [4.766, 2.562, 17.836], [0.238, 3.431, 14.539], [7.33, 5.483, 15.355], [5.052, 4.479, 16.146], [9.262, 2.555, 19.999], [1.146, 2.91, 12.018], [4.794, 2.205, 14.309], [5.091, 8.466, 13.541], [3.372, 4.626, 18.462], [9.72, 1.197, 15.778]]}, "structure_after_r2SCAN": {"cell_angstrom": [10.5, 10.5, 31.0], "elements": "Si O Si O O Si Si O Si O O O O Si O Si O O O O Si O Si O O Si Si Si O O O O Si O O Si O O O Si O O O Si O Si O O O O O O O Si Si O O O O O O O Si Si Si O Si O O Si O O O Hf O O O Hf Hf O Hf O O O O O O O O O O Hf O O O Hf O O O Hf O O O O O Hf O O O Hf O Hf O Hf Hf O Hf O O O O O Hf Hf O Hf Hf O O O Hf O Hf Hf O O Hf O O O Hf O Hf Hf O Ba Ba Ba Ba Ba O Ba O Ba O O O O Ba O Ba O O Ba Ba Ba O O", "tags": "000011000110111111111010000111101010110101001101010011001110000000001100122111212212122122211111112122112221221221221211122211112212211221222111111111111111111111111111", "positions_angstrom": [[4.75, 7.036, 8.552], [2.42, 5.132, 5.806], [0.911, 1.338, 6.071], [9.968, 1.146, 5.302], [7.844, 0.164, 11.948], [7.318, 5.566, 9.2], [4.015, 5.354, 6.183], [6.361, 6.863, 8.762], [9.177, 10.267, 5.735], [1.973, 8.944, 9.38], [10.285, 8.418, 9.73], [8.077, 5.046, 7.904], [7.731, 2.842, 14.664], [3.751, 0.955, 10.746], [6.446, 4.384, 9.863], [0.827, 9.893, 10.271], [2.647, 4.823, 10.374], [0.107, 9.874, 11.802], [4.428, 0.943, 9.232], [3.658, 2.262, 11.614], [1.391, 4.67, 9.312], [4.184, 5.686, 7.792], [3.569, 5.902, 11.167], [8.884, 2.545, 8.016], [4.571, 6.675, 5.395], [6.017, 2.934, 6.158], [1.333, 4.062, 6.399], [6.61, 1.025, 11.334], [1.976, 5.112, 15.394], [7.267, 4.914, 12.338], [2.929, 6.767, 12.333], [9.097, 10.41, 7.375], [9.225, 2.28, 14.656], [2.568, 8.235, 5.414], [2.208, 0.359, 10.766], [8.727, 3.839, 7.043], [1.182, 6.233, 8.854], [6.987, 1.022, 9.71], [7.56, 3.459, 5.954], [8.111, 6.292, 11.948], [10.188, 4.301, 6.406], [5.185, 0.196, 11.523], [1.618, 2.688, 5.565], [0.97, 7.788, 8.767], [0.205, 3.948, 10.024], [9.359, 10.438, 12.754], [4.386, 8.223, 7.491], [9.634, 1.479, 13.192], [6.209, 0.022, 7.41], [10.12, 0.511, 9.686], [0.701, 8.116, 7.233], [10.209, 9.089, 5.214], [9.452, 6.211, 12.761], [1.337, 3.535, 15.413], [6.171, 10.5, 5.78], [0.667, 1.459, 7.67], [8.34, 6.185, 10.278], [4.771, 4.93, 11.791], [4.172, 7.003, 10.05], [5.818, 1.536, 5.319], [7.659, 10.104, 5.204], [1.819, 3.884, 7.921], [4.148, 8.184, 5.869], [5.887, 1.155, 8.52], [1.2, 8.951, 5.928], [4.926, 4.071, 5.766], [9.696, 1.158, 8.261], [5.078, 9.391, 5.279], [7.16, 7.574, 12.114], [6.151, 4.165, 11.448], [1.77, 10.483, 5.94], [5.759, 2.565, 7.729], [1.674, 7.347, 21.854], [4.462, 2.089, 25.136], [0.462, 9.093, 23.547], [6.684, 5.121, 19.741], [4.081, 2.129, 19.97], [5.618, 9.236, 21.389], [7.128, 7.339, 24.033], [0.952, 3.308, 16.946], [4.465, 5.588, 25.134], [3.319, 0.34, 25.557], [6.542, 9.568, 19.653], [5.761, 7.338, 25.505], [5.43, 10.162, 15.237], [0.464, 5.591, 23.547], [5.713, 9.092, 23.549], [1.483, 5.545, 19.867], [0.509, 3.839, 25.502], [8.238, 2.089, 23.744], [8.241, 5.59, 23.742], [3.689, 5.42, 16.546], [6.471, 7.366, 21.754], [1.42, 9.141, 19.8], [4.399, 3.838, 21.663], [2.961, 3.928, 20.202], [6.915, 3.775, 21.93], [1.611, 0.345, 21.896], [8.569, 3.84, 25.555], [0.142, 5.581, 21.381], [5.71, 2.09, 23.548], [3.321, 7.34, 25.556], [3.217, 0.296, 18.216], [9.401, 5.229, 19.686], [0.459, 2.088, 23.544], [9.714, 2.088, 25.132], [3.318, 3.84, 25.56], [3.991, 8.804, 20.233], [5.76, 3.838, 25.504], [9.717, 9.088, 25.135], [6.926, 0.376, 21.874], [9.713, 5.588, 25.132], [0.512, 0.34, 25.504], [8.178, 3.776, 20.294], [1.877, 3.84, 24.031], [2.991, 9.09, 23.745], [2.941, 0.336, 20.19], [5.713, 5.589, 23.548], [6.806, 2.128, 19.787], [9.573, 3.811, 21.784], [1.599, 3.857, 21.859], [8.571, 0.341, 25.559], [4.464, 9.09, 25.134], [7.127, 0.34, 24.034], [3.979, 6.001, 20.479], [0.319, 9.03, 21.48], [5.644, 5.488, 21.399], [1.623, 2.103, 19.946], [2.988, 2.09, 23.746], [2.991, 5.588, 23.745], [5.493, 2.093, 21.444], [5.761, 0.341, 25.506], [1.877, 0.339, 24.03], [2.614, 7.331, 19.869], [4.851, 6.854, 15.763], [8.239, 9.09, 23.751], [1.879, 7.339, 24.031], [4.384, 0.366, 21.665], [8.57, 7.337, 25.559], [0.511, 7.341, 25.503], [7.126, 3.839, 24.031], [9.614, 0.166, 21.328], [8.108, 0.468, 19.994], [0.262, 2.085, 21.409], [8.61, 6.947, 16.654], [7.876, 8.853, 9.855], [0.574, 0.94, 17.757], [7.997, 7.369, 19.167], [8.031, 9.578, 16.042], [0.255, 5.696, 17.54], [6.386, 2.567, 11.789], [4.656, 8.922, 17.425], [2.311, 2.535, 14.632], [0.733, 7.435, 13.634], [9.262, 9.329, 13.865], [8.897, 10.049, 18.48], [9.666, 7.43, 21.208], [2.802, 7.034, 17.866], [5.023, 2.237, 17.701], [-0.142, 3.536, 14.579], [7.231, 5.326, 15.225], [4.943, 4.05, 15.872], [9.376, 2.169, 19.78], [1.171, 2.862, 12.092], [4.801, 2.035, 14.166], [5.074, 8.303, 13.52], [3.564, 4.308, 18.278], [9.513, 1.195, 15.786]]}, "run_times": ["melt and quench of 2 cells with the learned potential PET-MAD, 64 runs (168 atoms): 2,013 to 5,289 s each on 4 vCPUs (AMD EPYC, Intel Xeon).", "r²SCAN relaxation, 127 runs (168 atoms): 137 to 1,746 s each on 16 vCPUs (AMD EPYC, Intel Xeon).", "HSE06 single point, 4 runs (168 atoms): 495 to 1,125 s each on 16 vCPUs (AMD EPYC, Intel Xeon).", "r²SCAN relaxation (168 atoms): 643 s on 16 vCPUs (AMD EPYC)."]}